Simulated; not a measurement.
{"material": "amorphous Si₈Se₇₈Te₁₄", "nominal_atomic_percent": {"Se": 78.0, "Si": 8.0, "Te": 14.0}, "how_its_cells_were_made": "A learned potential (a NEP) cooled 6 melts of about 100 atoms (starting temperature 1200 K) at 0.7 K/ps, under 0.3 GPa, and another, PET-MAD, annealed them. VASP, in r²SCAN+rVV10 without spin, then relaxed each glass's atoms and volume at 0 K. The melts were cooled under a load, which was chosen to bring six trial glasses near their measured densities. So fast a quench leaves more disorder than a real glass has, and the composition may really crystallise or unmix.", "cell": "Number 4 of 6. One cell's values scatter about the glass's.", "atoms_in_the_cell": {"Se": 78, "Si": 8, "Te": 14}, "structure": {"method": "A learned potential's quench, last relaxed in r²SCAN+rVV10 by our DFT code.", "cubic_cell_side_angstrom": 14.688, "positions_angstrom": {"Se": [[4.97, 8.58, 5.49], [13.94, 7.04, 14.21], [4.38, 8.61, 11.47], [2.52, 7.18, 7.74], [11.85, 14.57, 11.06], [12.0, 7.15, 10.91], [13.63, 1.77, 3.12], [3.75, 0.16, 5.95], [11.23, 5.07, 10.1], [10.3, 5.96, 1.64], [4.31, 4.16, 14.13], [7.66, 4.09, 9.43], [0.36, 1.75, 6.9], [1.98, 10.64, 9.16], [4.95, 2.83, 1.33], [2.56, 14.38, 9.41], [10.15, 12.98, 1.63], [2.92, 7.86, 0.21], [2.73, 12.0, 14.48], [13.42, 13.24, 8.13], [6.95, 13.72, 3.75], [7.28, 12.41, 7.35], [14.53, 10.73, 13.31], [1.24, 5.01, 2.49], [8.2, 6.36, 9.21], [5.58, 0.23, 12.26], [6.44, 7.7, 3.89], [5.96, 7.21, 8.95], [10.03, 1.09, 4.26], [1.95, 14.28, 2.47], [8.38, 9.92, 10.21], [0.24, 10.33, 7.59], [10.71, 9.97, 7.04], [5.32, 14.15, 0.84], [13.05, 3.99, 9.13], [10.32, 13.8, 5.56], [7.95, 2.83, 5.9], [9.87, 3.1, 7.25], [1.51, 11.72, 4.37], [8.29, 6.59, 0.42], [8.35, 0.57, 9.54], [11.38, 14.28, 8.78], [5.12, 1.9, 10.75], [10.46, 7.69, 3.2], [2.01, 1.91, 2.88], [14.12, 14.37, 6.24], [3.31, 3.09, 8.29], [11.48, 9.7, 0.55], [11.46, 7.66, 6.88], [5.81, 5.43, 3.81], [2.26, 5.42, 6.24], [3.36, 12.36, 8.43], [6.28, 11.22, 13.31], [6.73, 14.62, 7.93], [8.43, 11.52, 0.91], [12.41, 10.8, 4.07], [8.45, 1.11, 0.66], [4.82, 10.92, 11.47], [2.53, 1.1, 13.67], [9.26, 1.58, 13.22], [0.82, 6.96, 9.38], [8.37, 10.58, 4.49], [1.43, 9.72, 5.67], [11.47, 1.14, 2.38], [0.42, 9.26, 1.94], [13.75, 12.76, 1.56], [13.19, 4.99, 6.99], [6.18, 9.01, 7.47], [8.96, 9.14, 12.29], [2.36, 8.34, 12.6], [13.33, 1.01, 14.05], [12.69, 2.95, 12.74], [10.46, 10.66, 9.23], [10.7, 3.44, 13.79], [11.79, 6.78, 13.23], [1.67, 3.17, 10.08], [7.31, 2.99, 1.5], [5.26, 10.6, 2.19]], "Si": [[8.29, 12.73, 5.32], [2.44, 1.09, 7.57], [7.2, 11.62, 2.83], [3.06, 14.15, 0.49], [14.42, 11.16, 3.05], [13.69, 9.24, 0.13], [11.87, 11.5, 1.94], [4.93, 11.96, 0.36]], "Te": [[8.61, 6.52, 12.58], [6.2, 4.65, 6.22], [0.44, 0.08, 12.59], [6.25, 4.05, 11.67], [11.87, 3.21, 5.65], [2.03, 5.46, 11.08], [11.01, 12.44, 12.22], [7.75, 13.69, 11.41], [1.04, 6.76, 4.33], [13.64, 4.12, 1.93], [4.01, 2.25, 4.52], [9.58, 6.78, 5.47], [5.03, 6.53, 0.11], [12.81, 10.51, 11.44]]}}, "density": {"method": "The volume that VASP's r²SCAN+rVV10 gave after the learned potential's quench.", "known_error": "It was about 4% under the measured density in 32 chalcogenide glasses and films.", "g_per_cm3": 4.28}, "thermal_conductivity": {"method": "Calculated by the harmonic theory of Allen and Feldman, in r²SCAN+rVV10 without spin, by our plane-wave PAW DFT code. That relaxed the cell's atoms again at its volume, to 0.003 eV/Å, and found its force constants by perturbation theory, at 300 eV and Γ. They were interpolated to 4×4×4 wavevectors, with the long-ranged forces of the Born charges. A mode's diffusivity sums its couplings to the others by the heat flux, and we gave that sum's delta function a Gaussian's standard deviation of 0.34 meV, which is four spacings of the lower half of the modes. The modes have Bose–Einstein statistics, and the structure is frozen at every temperature. Anharmonicity, the long free paths of sound waves, any electrons' heat and a film's interfaces are left out.", "known_error": "It usually reads low, and it failed its check on changes. For about 35 chalcogenide glasses and films at room temperature, it gave a median of about 0.75 of the measured value, and 0.6 to 1.15 for eight in ten. Most bulk selenides read about 0.7, as did Ge₂Sb₂Te₅, the best-measured film, while one laboratory's films and two Te-rich glasses mostly read high. It followed the changes among bulk Ge–Ga–Se glasses, but among like tellurides it did worse than assuming none. Other temperatures are unchecked, and many such glasses soften or crystallise below 600 K.", "cautions": ["Some of these results are doubtful; see the notes after them."], "at_300_k_w_per_m_k": 0.131, "along_x_y_and_z_at_300_k_w_per_m_k": [0.124, 0.126, 0.144], "by_temperature_w_per_m_k": {"100 K": 0.124, "150 K": 0.128, "200 K": 0.13, "250 K": 0.131, "300 K": 0.131, "400 K": 0.132, "500 K": 0.132, "600 K": 0.132}, "notes_on_the_results": {"cautions": ["In this cell, some interpolated modes away from Γ are imaginary, and are left out."]}}, "dielectric_response": {"method": "Perturbation theory in r²SCAN+rVV10 by our DFT code, on one shifted k-point, with the ions' part from the harmonic modes at Γ. One soft mode can dominate that part in a cell.", "known_error": "These weren't checked against measurements, and defect levels in a quenched cell's gap can inflate them. In 99 chalcogenide cells the electronic constant was a median 6% above that of a method in VASP, and the static one 9%.", "electronic_dielectric_constant": 7.72, "static_dielectric_constant": 9.58, "mean_born_charges_e": {"Se": -0.37, "Si": 2.46, "Te": 0.64}}, "run_times": ["r²SCAN+rVV10 relaxation, perturbation theory with a field and Allen–Feldman sums in our DFT code (100 atoms): 1,413 s on 16 vCPUs (AMD EPYC)."]}